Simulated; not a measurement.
{"fragment": "Ti(CH3)2Cp2", "formula": "TiC12H16", "abbreviations": {"Cp": "cyclopentadienyl, C5H5"}, "face": "TiSi(210)", "about": "Part of a network of reactions for the thermal atomic layer deposition of TiSi on itself. The slab was cut from the crystal at rev-vdW-DF2's lattice (a = 6.520, b = 3.632, c = 4.994 Å), and is 8.2 Å thick, with its lowest 56% of atoms held and Si outermost. In rev-vdW-DF2 it had the lowest surface energy of 38 endings of 9 low-index faces that aren't polar, each in its smallest cell, at chemical potentials midway between those of the film's equilibria with its two neighbouring solids. In rev-vdW-DF2's tests of this slab with Cl, CO and an adatom, a finer k-mesh than the energies' moved an energy of adsorption by up to 0.005 eV (0.3%), a wider cell (where the site was the same) by 0.006 eV (0.4%), and more held layers by 0.03 eV (1.6%), where the percentages are of those energies' mean size.", "method": "Plane-wave PAW DFT. rev-vdW-DF2 made the structures and vibrations, from starts that learned potentials proposed, and r²SCAN+rVV10, optB88-vdW and RPBE are single points on those structures. optB88-vdW is close kin to rev-vdW-DF2, so their agreement shows little, and RPBE has no dispersion, so it binds large fragments too weakly. A star marks what is adsorbed. Each fragment is alone in its cell on a clean face, where a film that grows is crowded and rough. Energies are electronic, with no zero-point energy unless they say so. The slab is Ti64Si64, with its lowest 72 atoms held, in a cell of 1.95 nm² by 27.5 Å, with a dipole correction. Its k-mesh is 2×2 shifted for structures and 2×2 shifted for energies, which are extrapolated from a Gaussian smearing of 0.2 eV. Each energy had a search for lower electronic states. rev-vdW-DF2's also tested for a magnet, and the other methods have spin only where it found one. Free molecules and solids were relaxed in rev-vdW-DF2 too, in cells and meshes of their own, and each method has one cutoff for them and the slab. Atoms count as bonded within 1.22 times the sum of their covalent radii plus 0.1 Å, and hollows of different stacking aren't told apart. Wavenumbers are with the slab held still, so by the reduced mass the stretch of a bond to one of its atoms is too low, by up to about half where that atom is much the lighter.", "search": "The learned potential PET-MAD relaxed 112 starts, which were made by bringing the free molecule down onto the face, so a form that lies behind a barrier isn't among them. It then tried 96 changes to the lowest. Another learned potential relaxed 144 more starts. DFT relaxed 4 of the proposed structures. Its metal stayed off the slab. ", "known_errors": ["Against 9 binding energies of H, O and small molecules on Ru, Rh and Ir, derived from measurements, the mean absolute error was 0.33 eV (29% of the mean size) in rev-vdW-DF2, 0.49 (43%) in r²SCAN+rVV10, 0.33 (29%) in optB88-vdW and 0.29 (25%) in RPBE. In rev-vdW-DF2, all of them were too strong. RPBE's error is mostly that of NH₃ and two alkanes, which it binds too weakly or not at all. In rev-vdW-DF2, 7 differences between them of over 0.2 eV (0.61 on average) were 25% off, and 100% had the right sign. So rev-vdW-DF2 missed our pass mark (0.2 eV and 25%, with differences under 50% off and 85% right in sign). Trends between faces are barely tested. No measured case had a halogen, a precursor or a large ligand, or was on Mo or a compound.", "In all 26 whole reactions that were checked against tabulated enthalpies (of metal halides, carbonyls and RuO₄), all four methods put the way from the gaseous precursor to the film too far uphill, by a mean 1.6 to 1.9 eV a molecule (47% to 57% of the mean size). Their spread doesn't show this error, and how it's shared among the steps is unknown.", "A random 75 early fragments were searched again, about three times as hard and from another seed. In rev-vdW-DF2 that found a state over 0.1 eV lower (3% of a mean formation energy) in 6 of them, by at most 0.8 eV. The larger ones among them had had about 50 to 65 starts on PET-MAD, where later ones have 112."], "adsorption_energy_eV": {"reaction": "Ti(CH3)2Cp2(g) → Ti(CH3)2Cp2*", "rev-vdW-DF2": -1.08, "r²SCAN+rVV10": -1.13, "optB88-vdW": -1.18, "RPBE": 0.2, "range": "1.38 eV, 154% of their mean size (0.10 eV without RPBE)", "signs": "differ, but only by RPBE's"}, "formation_energy_eV": {"reaction": "Ti(solid) + 12 CH4(g) → Ti(CH3)2Cp2* + 16 H2(g)", "rev-vdW-DF2": 10.37, "r²SCAN+rVV10": 11.61, "optB88-vdW": 10.1, "RPBE": 13.53, "range": "3.43 eV, 30% of their mean size (1.51 eV without RPBE)", "signs": "agree"}, "desorption": {"about": "Whole, by detailed balance with an ideal gas, assuming that every collision sticks with no barrier, on 15 sites a nm². It may react sooner. The adsorbate's atoms vibrate harmonically on a rigid slab, with imaginary modes and those under 50 cm⁻¹ raised to that, which understates the entropy of what is loosely bound.", "°C": [200, 300, 400], "rev-vdW-DF2_zero_point_change_on_adsorbing_eV": 0.01, "free_energy_of_adsorption_at_10_Pa_eV": {"rev-vdW-DF2": [0.29, 0.56, 0.84], "r²SCAN+rVV10": [0.24, 0.51, 0.79], "optB88-vdW": [0.19, 0.46, 0.74]}, "log10_rate_constant_per_s": {"rev-vdW-DF2": [6.8, 8.7, 9.9], "r²SCAN+rVV10": [6.3, 8.2, 9.6], "optB88-vdW": [5.7, 7.8, 9.2], "range": [1.1, 0.9, 0.7]}, "unbound_at_this_structure_or_too_weakly_bound_for_a_rate_in": ["RPBE"]}, "in_rev-vdW-DF2": {"bonded": "C to 1 Ti", "bonds_to_the_slab_Å": {"C6–Ti(s)": [2.64]}, "own_bonds_Å": {"Ti1–C2": 2.21, "Ti1–C6": 2.21, "Ti1–C10": 2.41, "Ti1–C12": 2.42, "C10–C12": 1.42, "Ti1–C14": 2.41, "C12–C14": 1.42, "Ti1–C16": 2.37, "C14–C16": 1.41, "Ti1–C18": 2.37, "C10–C18": 1.41, "C16–C18": 1.43, "Ti1–C20": 2.38, "Ti1–C22": 2.42, "C20–C22": 1.42, "Ti1–C24": 2.41, "C22–C24": 1.41, "Ti1–C26": 2.39, "C24–C26": 1.42, "Ti1–C28": 2.4, "C20–C28": 1.42, "C26–C28": 1.41}, "bader_charge_e": -0.07, "bader_charges_e": {"Ti1": 1.7, "C2": -0.44, "C6": -0.48, "C10": -0.11, "C12": -0.12, "C14": -0.11, "C16": -0.15, "C18": -0.14, "C20": -0.14, "C22": -0.11, "C24": -0.12, "C26": -0.14, "C28": -0.12}, "work_function_eV": {"clean": 4.58, "with_it": 3.72}, "d_band_centre_of_the_bonded_atoms_when_clean_eV": 0.99, "largest_move_of_a_slab_atom_Å": 0.18, "wavenumbers_cm-1": "29 36 44 54 60 72 76 124 178 194 195 221 227 240 249 254 286 301 307 345 407 430 457 584 593 596 598 602 616 723 767 801 805 809 813 816 831 832 834 836 845 895 903 909 929 947 1004 1010 1012 1016 1020 1058 1061 1061 1065 1132 1134 1254 1257 1335 1341 1366 1369 1370 1375 1375 1393 1433 1433 1437 1439 2764 2799 2970 2984 3030 3043 3104 3105 3115 3132 3133 3137 3142 3149 3154 3158", "poses_and_their_eV_above_it_on_the_structures_mesh": [["C to 1 Ti", 0.0], ["C to 1 Ti", 0.03]], "structure_Å": "Ti1 0.00 0.00 3.85; C2 1.24 -1.23 2.49; H3 1.23 -0.50 1.64; H4 0.75 -2.17 2.23; H5 2.28 -1.40 2.81; C6 -1.20 0.96 2.26; H7 -0.38 1.24 1.57; H8 -1.74 1.86 2.61; H9 -1.88 0.20 1.86; C10 -2.25 -0.68 4.38; H11 -3.09 -0.11 4.01; C12 -1.63 -1.78 3.72; H13 -1.91 -2.17 2.74; C14 -0.57 -2.24 4.53; H15 0.10 -3.07 4.30; C16 -0.50 -1.42 5.68; H17 0.22 -1.52 6.49; C18 -1.54 -0.45 5.59; H19 -1.76 0.33 6.31; C20 0.31 2.12 4.89; H21 -0.56 2.69 5.20; C22 0.95 2.21 3.62; H23 0.67 2.86 2.80; C24 2.03 1.29 3.61; H25 2.69 1.10 2.77; C26 2.06 0.64 4.87; H27 2.76 -0.14 5.17; C28 1.02 1.17 5.67; H29 0.79 0.89 6.69; Ti(s) -1.71 1.65 -0.23"}, "run_times": ["a search for a fragment's poses with the learned potential PET-MAD (157 atoms): 1,797 s on 16 vCPUs (AMD EPYC).", "relaxations with a learned potential, and not DFT (157 atoms): 31 s on one shared H100.", "rev-vdW-DF2 relaxation of a slab, 5 runs (128 to 157 atoms): 98 to 1,781 s each on 16 vCPUs (AMD EPYC, Intel Xeon).", "rev-vdW-DF2 single point on a slab, with a search for lower electronic states, 3 runs (128 to 157 atoms): 168 to 441 s each on 16 vCPUs (AMD EPYC, Intel Xeon).", "r²SCAN+rVV10 single point on a slab, with a search for lower electronic states, 2 runs (128 to 157 atoms): 239 to 363 s each on 16 vCPUs (AMD EPYC, Intel Xeon).", "optB88-vdW single point on a slab, with a search for lower electronic states, 2 runs (128 to 157 atoms): 78 to 154 s each on 16 vCPUs (AMD EPYC, Intel Xeon).", "RPBE single point on a slab, with a search for lower electronic states, 2 runs (128 to 157 atoms): 49 to 164 s each on 16 vCPUs (AMD EPYC, Intel Xeon).", "rev-vdW-DF2 force constants of an adsorbate by finite differences in the DFT code, 5 runs (157 atoms): 1,080 to 2,137 s each on 16 vCPUs (AMD EPYC)."]}